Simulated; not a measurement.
{"formula": "CaZn2", "space_group": "P6/mmm", "property": "orbital make-up of the electronic states", "method": {"name": "r²SCAN, with Löwdin's projections of the states", "program": "our DFT code", "known_error": "In our tests on 61 crystals, our DFT code and VASP agreed within 0.05 eV on a centre and 1 point on a share nine times in ten, but another choice of orbitals often changes a share by 10 to 60% of itself, and typically moves a centre by 0.1 eV, or by 0.3 for an early metal's d and 0.7 for a metal's p."}, "notes": ["Our DFT code projects the states on free atoms' orbitals, made orthogonal by Löwdin's method, and our own script averages over energy, so counts and shares are approximate.", "A shell's centre is the mean energy of the middle 80% of its filled states, over all its element's atoms, and its marks are the means around their 10% and 90% points. Its count includes its share of the bonds, so a formally empty shell has one too.", "In our tests against measurement (in arXiv:1505.05245 and arXiv:2007.11150), r²SCAN put the d states of Zn and Cd 1.6 to 3.2 eV too high.", "Energies are from the Fermi level, and states are counted down to −17 eV. A shell may have gaps between its marks, so its centre is a mean and needn't be a level. Weight in a distant band can pull a mark far out, and the centre too.", "Densities of states are of both spins, and are converged to about 5%, except beside narrow peaks and in dips. Those at the Fermi level are averaged over about 0.1 eV, so beside a steep edge they take in its tail.", "The empty d shell of Ca is projected on for the shares, and not for the counts.", "The d shell of Ca is wide enough to take in part of the neighbours' states, so its weight at the Fermi level can be too high."], "caution": "Some of these results are doubtful; see the notes after them.", "structure": {"cell": {"a": 4.431, "c": 3.794}, "sites": [["Ca", "1a", 0, 0, 0], ["Zn", "2d", "1/3", "2/3", 0.5]], "relaxed_in": "r²SCAN", "starting_structure": "a calculated one from the Alexandria database"}, "values": {"filled_shells": {"Zn 3d": {"electrons_per_atom": 10.0, "centre_eV": -7.32, "lower_mark_eV": -7.7, "upper_mark_eV": -6.9}}, "states_at_the_fermi_level_per_eV_per_atom": 0.62, "mean_states_per_eV_per_atom_in_ranges_from_the_fermi_level": {"−1.5 to 0 eV": 0.46, "−0.3 to 0 eV": 0.63, "0 to 0.3 eV": 0.57, "0 to 1.5 eV": 0.48}, "shares_at_the_fermi_level_percent": {"Ca 3d": 39, "Zn 3d": 1, "the rest": 60}, "states_at_the_fermi_level_per_eV_per_atom_of_its_element": {"Ca 3d": 0.73, "Zn 3d": 0.006}}, "ground_state": {"method": "r²SCAN", "program": "our DFT code", "energy_above_hull_meV_per_atom": 28, "magnetic_order": "none"}, "notes_on_the_results": {"notes": ["Within 1.5 eV of the Fermi level the density of states, per eV and atom and averaged over about 0.1 eV, is highest (0.64) at −0.10 eV. Within 1.5 eV of the Fermi level it is lowest (0.29) at the lower end of that range.", "The rest of the states lies in shells that aren't named, such as most elements' outer s, or in no orbital, as between the atoms. At the Fermi level it is so large that the named shells are a poor description. Most metals' empty p shells aren't projected on, so their neighbours' counts and shares take in part of that weight.", "The remaining notes are on the crystal's structure and ground state.", "The crystal lies 28 meV per atom above another structure of this formula, one from the Materials Project in space group Imma."]}, "run_times": {"this_property": ["Our DFT code, r²SCAN single point with density of states, 2 runs (3 atoms, 9×9×9 k-mesh, 17×17×17 k-mesh for the density of states): 10 to 11 s each on 4 vCPUs (AMD EPYC).", "Of these, the runs added for the analysis of the shells (methods run: r²SCAN) used 40 vCPU-seconds.", "Of these, the runs added for the analysis of the Fermi level (methods run: r²SCAN) used 44 vCPU-seconds.", "A calculation may also rest on runs that weren't added for it."]}}